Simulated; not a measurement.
{"material": "amorphous SiO₂/largely crystalline HfO₂ with an oxide layer of La, at 3.6×10¹⁴ cations/cm²", "family": "thinner and thicker dipole layers between amorphous silica and largely crystalline hafnia", "design": {"dopant": "La", "codopant": null, "share": 50, "cations": 4}, "added_cations_1e14_per_cm2": {"La": 3.63}, "method": "Learned potentials made this structure. NEP89 quenched the two films, and PET-MAD relaxed them, and then, with every mass set to 25 u, melted the middle of the stack at 5000 K, held it at 3200 K for 4.5 ps, cooled it to 1400 K in 9 ps and then to 100 K, and relaxed it. r²SCAN at 500 eV (PAW, Γ point, dipole correction) then relaxed it for up to 12 steps, towards 0.12 eV/Å. Atoms tagged 0 stayed where the potentials put them, and those tagged 2 moved as one body. The undoped stacks' and crystalline oxides' values were calculated beforehand in the DFT code, with the same PAW files. A threshold shift is the vacuum step of a blank, which is the same stack with a layer of HfO₂, less this stack's. The blank's layer has as many cations as this one. What HSE06 adds to the blank is taken from a blank with eight. No cell was tested for whether bonds still join the silica to the hafnia.", "check_against_measurements": "At this dose the method failed its check. With La, Al and Y, mean shifts from the blank were 0.165 V off, where predicting no shift gives 0.166, though the three came out in the measured order. From the stack with no layer, which wasn't the check's zero, they were 0.05 V off. The measured values were interpolated or scaled from other doses, and the other elements and quantities are unchecked at this one. Measured with La alone, in other stacks: −55 mV for each 10¹⁴/cm² (Suarez-Segovia et al., IEEE Electron Device Letters), and −0.35 V from a cap of unknown dose (Sato et al., VLSI Symposium 2008).", "limits": "There is no silicon channel, gate metal or fixed charge, and the layer was put at the interface by hand. The potentials have no explicit long-range electrostatics. PET-MAD's energies favour large dipoles more than r²SCAN's do, so it probably exaggerates differences between layers. The slab's free faces can set its gap. The melt's height is fixed by an assumed volume for each oxide, which the added thickness mostly repeats.", "note": "This is one small glass. Its step scatters from glass to glass by 0.6 to 1.2 V, depending on the layer, so only the mean of many is a prediction. A state's shares are as the DFT code divides it among the atoms, and another division would give other shares.", "zero_of_the_shifts": "The blank only adds HfO₂ to HfO₂, which should shift nothing, yet its vacuum step lies 0.21 ± 0.05 V from that of the stack with no layer, for an unknown cause. So the zero of these shifts is unsure by about that much, and those from the blank were mostly more negative than the measured ones.", "threshold_shift_of_all_cells_V": {"mean": -0.358, "standard_error": 0.069, "cells": 128, "mean_from_the_stack_with_no_layer": -0.145}, "r2SCAN": {"vacuum_step_hafnia_less_silica_eV": -0.935, "slab_gap_eV": 3.904, "highest_filled_state_shares": {"Si": 0.0, "O": 0.96, "Hf": 0.04, "La": 0.0}, "lowest_empty_state_shares": {"Si": 0.0, "O": 0.44, "Hf": 0.56, "La": 0.0}, "threshold_shift_V": -0.667, "largest_force_left_eV_per_angstrom": 0.099, "dopants": {"La": {"effective_coordination_number": 4.99, "oxygen_bond_angstrom": 2.408, "share_of_its_oxygens_on_Si": 0.72, "share_of_its_oxygens_on_Hf": 0.5}}, "Si_O_Si_bridges": 39, "oxygens_on_one_Si": 18, "O_O_bonds": 0}, "structure_from_the_learned_potentials": {"cell_angstrom": [10.5, 10.5, 28.0], "elements": "Si Si O O Si O O Si O Si Si Si O O O O Si Si O O O O Si O O O O O Si O Si O O O O O Si O Si O Si O O O O O O O O O Si O Si Si Si Si O Si O O O O O Si Si O O O O O O Si O O O O O O Hf O O O O O Hf O O Hf O Hf O O Hf O O O Hf Hf O Hf Hf O O Hf O O O O Hf Hf O Hf Hf Hf O O O O Hf O O O O O O O Hf O Hf Hf O O Hf O O O O Hf Hf Hf O Hf O O O O O O O La La La O La", "tags": "1001111011100101110100101010010110101001110001111110100011100001001110101122122121122222211111211212222112122221212111122211111121222121212111221111111111", "positions_angstrom": [[9.122, 4.225, 13.449], [10.06, 7.42, 6.251], [2.42, 7.739, 7.39], [3.874, 8.159, 9.666], [2.807, 9.761, 15.791], [0.904, 3.248, 9.657], [6.367, 4.265, 10.555], [6.4, 3.985, 6.797], [5.416, 10.436, 10.595], [7.161, 4.341, 15.74], [8.741, 2.182, 11.208], [7.18, 6.887, 5.945], [9.618, 8.591, 7.303], [3.55, 8.331, 15.572], [2.889, 2.609, 8.314], [0.935, 9.322, 9.912], [1.168, 2.249, 10.934], [7.652, 4.426, 9.588], [6.654, 5.325, 5.855], [9.5, 5.32, 12.306], [2.307, 5.9, 5.594], [6.117, 7.909, 5.214], [4.934, 4.701, 11.14], [0.992, 3.598, 6.788], [3.94, 4.188, 9.992], [8.722, 7.001, 5.385], [10.162, 7.178, 10.52], [6.251, 1.048, 8.361], [8.091, 9.01, 7.668], [4.652, 3.908, 12.499], [3.432, 8.661, 8.24], [3.525, 2.385, 14.676], [1.492, 9.436, 16.713], [0.709, 1.144, 8.235], [8.706, 3.305, 10.052], [4.889, 4.062, 7.367], [8.904, 6.479, 11.261], [2.571, 5.163, 8.068], [4.986, 8.916, 5.839], [2.136, 7.216, 11.255], [1.585, 0.114, 9.181], [0.46, 8.615, 12.589], [0.806, 8.001, 5.347], [0.138, 6.085, 7.012], [6.625, 2.439, 6.216], [8.408, 10.386, 14.208], [7.639, 1.098, 10.799], [8.066, 7.466, 12.18], [10.228, 1.527, 11.252], [8.185, 5.886, 9.945], [3.754, 7.597, 11.133], [2.778, 10.134, 8.232], [0.769, 8.174, 11.06], [1.266, 2.675, 8.122], [3.678, 4.028, 8.434], [6.469, 0.862, 6.737], [4.678, 6.297, 11.322], [6.968, 10.319, 14.896], [8.581, 2.876, 12.686], [7.447, 4.266, 7.997], [7.717, 10.283, 6.68], [4.834, 8.659, 7.445], [3.55, 8.438, 5.153], [6.726, 0.242, 9.728], [1.484, 5.181, 6.842], [7.299, 7.582, 7.43], [1.831, 2.631, 12.333], [7.701, 9.527, 9.168], [3.281, 5.275, 16.387], [5.354, 0.035, 5.812], [2.156, 0.997, 10.446], [2.321, 7.546, 5.775], [5.016, 7.283, 17.705], [10.196, 3.686, 18.714], [3.632, 4.408, 22.796], [6.077, 7.902, 22.844], [9.954, 0.97, 18.22], [6.397, 6.15, 21.032], [7.514, 0.902, 21.312], [2.626, 4.155, 19.12], [3.676, 6.147, 20.836], [8.849, 8.79, 16.761], [7.452, 8.046, 19.156], [8.93, 9.65, 20.835], [7.514, 4.401, 21.318], [8.884, 7.902, 22.793], [3.631, 0.903, 22.787], [2.265, 7.899, 21.314], [6.072, 0.898, 22.837], [1.242, 4.98, 15.854], [5.787, 3.56, 15.298], [1.391, 3.021, 16.512], [1.53, 9.591, 18.687], [6.782, 0.534, 16.343], [8.878, 0.904, 22.788], [1.218, 6.045, 17.631], [5.328, 7.341, 15.71], [10.178, 6.15, 22.421], [4.706, 6.282, 14.201], [2.265, 4.401, 21.318], [4.93, 9.648, 22.415], [6.396, 2.652, 21.03], [1.15, 9.651, 21.034], [10.046, 7.228, 17.336], [0.159, 6.764, 15.366], [6.076, 4.397, 22.847], [2.181, 5.112, 14.079], [8.924, 2.655, 20.836], [4.928, 6.149, 22.423], [2.262, 0.902, 21.316], [3.675, 2.658, 20.837], [3.248, 6.117, 18.294], [7.517, 7.9, 21.317], [1.305, 2.704, 18.473], [1.146, 6.15, 21.027], [3.728, 0.288, 16.565], [7.531, 0.945, 19.186], [2.503, 7.931, 19.12], [5.072, 3.311, 19.321], [8.882, 4.408, 22.793], [3.678, 9.648, 20.831], [1.145, 2.651, 21.026], [2.131, 0.954, 19.186], [5.691, 0.549, 14.114], [6.6, 8.686, 14.978], [7.156, 4.12, 19.214], [4.06, 4.375, 14.344], [7.987, 3.346, 16.693], [10.177, 9.65, 22.423], [6.796, 6.236, 18.469], [0.827, 7.898, 22.843], [0.821, 0.902, 22.845], [4.927, 2.651, 22.422], [2.314, 10.217, 14.312], [0.825, 4.398, 22.844], [4.99, 5.137, 18.761], [3.634, 7.901, 22.786], [5.068, 1.623, 15.913], [10.176, 2.651, 22.42], [8.588, 2.612, 18.477], [6.6, 5.76, 16.382], [8.6, 9.773, 18.519], [6.401, 9.649, 21.024], [8.924, 6.152, 20.835], [3.891, 8.669, 12.328], [4.966, 2.313, 17.774], [7.935, 4.835, 14.391], [10.318, 8.628, 18.848], [10.334, 3.877, 14.47], [1.159, 1.86, 14.369], [2.241, 7.491, 13.771], [4.17, 0.548, 12.303], [8.678, 6.01, 17.785], [8.968, 8.196, 14.086]]}, "structure_after_r2SCAN": {"cell_angstrom": [10.5, 10.5, 28.0], "elements": "Si Si O O Si O O Si O Si Si Si O O O O Si Si O O O O Si O O O O O Si O Si O O O O O Si O Si O Si O O O O O O O O O Si O Si Si Si Si O Si O O O O O Si Si O O O O O O Si O O O O O O Hf O O O O O Hf O O Hf O Hf O O Hf O O O Hf Hf O Hf Hf O O Hf O O O O Hf Hf O Hf Hf Hf O O O O Hf O O O O O O O Hf O Hf Hf O O Hf O O O O Hf Hf Hf O Hf O O O O O O O La La La O La", "tags": "1001111011100101110100101010010110101001110001111110100011100001001110101122122121122222211111211212222112122221212111122211111121222121212111221111111111", "positions_angstrom": [[8.838, 4.439, 13.462], [10.06, 7.42, 6.251], [2.42, 7.739, 7.39], [3.871, 8.189, 9.669], [2.465, 9.999, 15.75], [0.896, 3.252, 9.638], [6.328, 4.225, 10.533], [6.4, 3.985, 6.797], [5.498, 10.546, 10.666], [6.893, 4.569, 15.754], [8.712, 2.368, 11.255], [7.18, 6.887, 5.945], [9.618, 8.591, 7.303], [3.332, 8.644, 15.478], [2.889, 2.609, 8.314], [0.887, 9.26, 9.801], [1.186, 2.304, 10.939], [7.611, 4.507, 9.586], [6.654, 5.325, 5.855], [9.187, 5.53, 12.31], [2.307, 5.9, 5.594], [6.117, 7.909, 5.214], [4.918, 4.74, 11.12], [0.992, 3.598, 6.788], [3.911, 4.205, 9.994], [8.722, 7.001, 5.385], [10.099, 7.117, 10.426], [6.251, 1.048, 8.361], [8.091, 9.01, 7.668], [4.637, 4.005, 12.51], [3.432, 8.661, 8.24], [3.324, 2.61, 14.734], [1.186, 9.575, 16.69], [0.709, 1.144, 8.235], [8.758, 3.506, 10.107], [4.889, 4.062, 7.367], [8.739, 6.65, 11.174], [2.571, 5.163, 8.068], [4.986, 8.916, 5.839], [2.092, 7.198, 11.197], [1.548, 0.082, 9.15], [0.363, 8.634, 12.446], [0.806, 8.001, 5.347], [0.138, 6.085, 7.012], [6.625, 2.439, 6.216], [7.997, 10.6, 14.124], [7.773, 1.201, 10.694], [7.983, 7.792, 11.974], [10.23, 1.801, 11.493], [7.948, 6.035, 9.907], [3.709, 7.618, 11.13], [2.778, 10.134, 8.232], [0.71, 8.12, 10.953], [1.266, 2.675, 8.122], [3.678, 4.028, 8.434], [6.469, 0.862, 6.737], [4.681, 6.341, 11.278], [6.641, 10.447, 14.963], [8.359, 3.059, 12.695], [7.447, 4.266, 7.997], [7.717, 10.283, 6.68], [4.834, 8.659, 7.445], [3.55, 8.438, 5.153], [6.78, 0.296, 9.743], [1.484, 5.181, 6.842], [7.299, 7.582, 7.43], [2.037, 2.7, 12.223], [7.717, 9.55, 9.166], [3.08, 5.805, 16.373], [5.354, 0.035, 5.812], [2.028, 0.946, 10.458], [2.321, 7.546, 5.775], [4.841, 7.669, 17.699], [10.011, 4.176, 18.679], [3.447, 4.862, 22.771], [5.892, 8.356, 22.818], [9.828, 1.461, 18.247], [6.212, 6.604, 21.006], [7.329, 1.356, 21.286], [2.385, 4.603, 19.11], [3.491, 6.601, 20.81], [8.703, 9.301, 16.693], [7.259, 8.499, 19.121], [8.746, 10.104, 20.809], [7.33, 4.855, 21.292], [8.7, 8.356, 22.767], [3.446, 1.357, 22.761], [2.08, 8.353, 21.288], [5.887, 1.352, 22.811], [1.062, 5.338, 15.917], [5.541, 3.729, 15.357], [1.238, 3.415, 16.535], [1.343, 10.027, 18.648], [6.475, 0.687, 16.406], [8.694, 1.358, 22.763], [1.009, 6.482, 17.628], [5.015, 7.511, 15.704], [9.994, 6.604, 22.395], [4.426, 6.48, 14.12], [2.081, 4.855, 21.292], [4.745, 10.102, 22.39], [6.211, 3.106, 21.004], [0.966, 10.105, 21.008], [9.907, 7.739, 17.219], [0.016, 7.113, 15.273], [5.891, 4.851, 22.822], [1.998, 5.168, 14.11], [8.739, 3.109, 20.81], [4.743, 6.603, 22.398], [2.077, 1.356, 21.291], [3.49, 3.112, 20.812], [3.03, 6.541, 18.333], [7.332, 8.354, 21.292], [1.078, 3.106, 18.491], [0.962, 6.604, 21.001], [3.294, 0.55, 16.627], [7.353, 1.392, 19.167], [2.31, 8.376, 19.114], [4.903, 3.703, 19.293], [8.698, 4.862, 22.768], [3.494, 10.102, 20.806], [0.96, 3.105, 21.001], [1.947, 1.377, 19.185], [5.319, 0.644, 14.226], [6.371, 8.803, 15.038], [6.99, 4.573, 19.181], [3.919, 4.539, 14.268], [7.793, 3.644, 16.697], [9.993, 10.104, 22.397], [6.616, 6.652, 18.432], [0.642, 8.352, 22.818], [0.636, 1.356, 22.82], [4.742, 3.105, 22.397], [1.973, 10.497, 14.292], [0.641, 4.852, 22.818], [4.778, 5.518, 18.744], [3.45, 8.355, 22.76], [4.76, 1.8, 16.009], [9.992, 3.105, 22.395], [8.438, 3.046, 18.502], [6.302, 5.965, 16.396], [8.368, 10.178, 18.476], [6.216, 10.103, 20.998], [8.74, 6.606, 20.81], [3.772, 8.74, 12.284], [4.666, 2.631, 17.802], [7.61, 5.024, 14.36], [10.114, 9.086, 18.811], [10.074, 4.17, 14.469], [1.052, 2.285, 14.302], [2.088, 7.601, 13.741], [4.056, 0.634, 12.262], [8.454, 6.568, 17.624], [8.786, 8.523, 13.906]]}, "run_times": ["melt and quench of 2 cells with the learned potential PET-MAD, 64 runs (154 atoms): 1,943 to 4,357 s each on 4 vCPUs (AMD EPYC, Intel Xeon).", "r²SCAN relaxation, 128 runs (154 atoms): 103 to 865 s each on 16 vCPUs (AMD EPYC, Intel Xeon).", "HSE06 single point, 4 runs (154 atoms): 361 to 417 s each on 16 vCPUs (AMD EPYC)."]}